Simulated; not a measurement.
{"material": "amorphous Si₀.₉Mg₀.₁O₁.₉ on monolayer WS₂", "family": "amorphous insulators on monolayer channels", "design": {"channel": "WS2", "host": "Si", "guest": "Mg", "share": 0.1, "nitrogen": 0}, "what": "one cell of amorphous Si₀.₉Mg₀.₁O₁.₉", "formula": "Mg4O76Si36", "method": "Quenched from the melt with the learned potential PET-MAD, which also gave the vibrations, and relaxed with its cell in r²SCAN (our DFT code). The gap with vibrations is from one snapshot, so its difference from the gap at rest is noisy. A gap is at Γ. It passes over one filled level for every 20 anions, and up to as many empty ones that are spread over fewer than ten atoms. The optical permittivity is from r²SCAN in VASP.", "check_against_measurements": {"summary": "This method failed its check, against 20 barriers for holes by photoemission on MoS₂ and WS₂ of one or more layers. A change of insulator was 1.31 eV off (root mean square), where 0.5 was allowed and predicting no change gives 1.28. The values were 1.0 eV off, and the worst, one each of TiO₂ and ZnO, 2.5 eV. Three changes of channel on silica were 0.95 eV off, against 0.57. Six conduction edges by internal photoemission were from 0.4 eV too low to 1.4 eV too high. These figures are from before hydrogen was tethered to the anions in the melt. The channel's gap, which the barrier for electrons subtracts, is unchecked, as are the density, the permittivity and the bonds.", "properties": {}}, "caveats": ["By our own rule, a cell is partly crystallised if its cations' strongest Bragg peak is over half a perfect crystal's. Glassy ones have 0.15 to 0.4 of it, and some lie between.", "The hybrid's gaps of these glasses can miss those of real films by about 2 eV either way. Silica's is 9.9 eV against a measured 8.9 (Afanas'ev and Stesmans, 2000)."], "quench_ps": 13.8, "partly_crystallised": false, "density_g_cm3": 2.327, "optical_permittivity_zz": 2.233, "gap_ev": {"r2scan": 4.642, "hse06": 5.74, "dielectric_dependent_pbe0": 8.521, "dielectric_dependent_pbe0_with_vibrations": 8.365}, "cations": {"Mg": {"anions_around": 4.5, "median_bond_angstrom": 2.014}, "Si": {"anions_around": 4.0, "median_bond_angstrom": 1.621}}, "largest_force_left_ev_angstrom": 0.02, "structure_from_learned_potential": {"lattice_angstrom": [[11.868, 0.0, 0.0], [0.0, 11.868, 0.0], [0.0, 0.0, 11.868]], "sites_fractional": [["O", 0.7515, 0.0877, 0.9442], ["O", 0.5826, 0.9553, 0.8708], ["O", 0.4106, 0.4978, 0.3759], ["O", 0.1986, 0.4668, 0.3296], ["O", 0.5278, 0.0087, 0.526], ["O", 0.5961, 0.1078, 0.7157], ["O", 0.284, 0.5946, 0.6143], ["Si", 0.9272, 0.6132, 0.4765], ["O", 0.6916, 0.1262, 0.2155], ["O", 0.1347, 0.9077, 0.4645], ["O", 0.7037, 0.4182, 0.7053], ["O", 0.515, 0.7169, 0.4906], ["O", 0.5521, 0.374, 0.5355], ["O", 0.3117, 0.5994, 0.198], ["Si", 0.2474, 0.5609, 0.7365], ["O", 0.2116, 0.6602, 0.8251], ["Si", 0.274, 0.7337, 0.9224], ["Si", 0.2162, 0.9698, 0.5559], ["O", 0.84, 0.6028, 0.3676], ["O", 0.3115, 0.2873, 0.8373], ["O", 0.8317, 0.9722, 0.177], ["Si", 0.5705, 0.267, 0.4528], ["Si", 0.4319, 0.0517, 0.4342], ["Si", 0.8913, 0.8306, 0.8724], ["Si", 0.5527, 0.6986, 0.6189], ["O", 0.7738, 0.3058, 0.1567], ["Si", 0.3237, 0.488, 0.2772], ["O", 0.1078, 0.2135, 0.4626], ["O", 0.3685, 0.6799, 0.0029], ["Si", 0.9176, 0.8689, 0.2158], ["Si", 0.0578, 0.371, 0.7579], ["Si", 0.0466, 0.8255, 0.0044], ["O", 0.9392, 0.9148, 0.5702], ["O", 0.6357, 0.9586, 0.0829], ["O", 0.4841, 0.7454, 0.1942], ["O", 0.1907, 0.2224, 0.2567], ["Mg", 0.5166, 0.8278, 0.3295], ["O", 0.7955, 0.2593, 0.8126], ["O", 0.799, 0.5753, 0.8059], ["O", 0.7915, 0.4278, 0.9489], ["Si", 0.8675, 0.021, 0.6146], ["O", 0.9315, 0.134, 0.5725], ["Si", 0.8, 0.6649, 0.7023], ["O", 0.1422, 0.47, 0.7344], ["O", 0.174, 0.3742, 0.0851], ["Mg", 0.8709, 0.1447, 0.18], ["O", 0.0182, 0.5126, 0.4614], ["O", 0.8271, 0.5308, 0.1371], ["O", 0.9303, 0.415, 0.7635], ["Si", 0.835, 0.1352, 0.8457], ["Si", 0.2047, 0.2446, 0.1249], ["Si", 0.8854, 0.6108, 0.2382], ["Mg", 0.8957, 0.583, 0.9373], ["O", 0.6609, 0.9067, 0.306], ["O", 0.9597, 0.1368, 0.9023], ["O", 0.0158, 0.3508, 0.3132], ["O", 0.5333, 0.5593, 0.6398], ["Si", 0.5757, 0.4289, 0.6581], ["O", 0.9821, 0.1377, 0.2877], ["O", 0.0744, 0.2626, 0.6802], ["Si", 0.0645, 0.1673, 0.5822], ["Si", 0.6288, 0.0746, 0.5847], ["O", 0.8693, 0.7408, 0.1989], ["O", 0.56, 0.3065, 0.13], ["O", 0.363, 0.3847, 0.1888], ["O", 0.1357, 0.059, 0.6247], ["Si", 0.691, 0.983, 0.2054], ["Si", 0.0072, 0.8625, 0.4637], ["O", 0.197, 0.1151, 0.8805], ["O", 0.4376, 0.1181, 0.8903], ["O", 0.7746, 0.8697, 0.9271], ["O", 0.418, 0.9834, 0.723], ["O", 0.465, 0.7658, 0.7003], ["Si", 0.7987, 0.4019, 0.8035], ["O", 0.5028, 0.3632, 0.7524], ["Si", 0.367, 0.8576, 0.7251], ["O", 0.8588, 0.6081, 0.5931], ["Si", 0.0717, 0.2255, 0.3305], ["O", 0.5049, 0.536, 0.1122], ["O", 0.4631, 0.189, 0.4194], ["Si", 0.6843, 0.9672, 0.9576], ["O", 0.3111, 0.1988, 0.0514], ["O", 0.9419, 0.7355, 0.9668], ["O", 0.8755, 0.7707, 0.7529], ["O", 0.0971, 0.1741, 0.0655], ["O", 0.4489, 0.3837, 0.9692], ["Si", 0.0659, 0.4745, 0.3378], ["O", 0.3249, 0.8398, 0.8533], ["O", 0.9554, 0.3513, 0.0729], ["Si", 0.3183, 0.176, 0.9154], ["O", 0.3108, 0.0469, 0.4993], ["Si", 0.0663, 0.4048, 0.0107], ["O", 0.6808, 0.7188, 0.6637], ["O", 0.7411, 0.9991, 0.5736], ["O", 0.8513, 0.037, 0.7512], ["O", 0.0415, 0.5242, 0.9645], ["O", 0.021, 0.8786, 0.1265], ["Si", 0.4212, 0.6496, 0.1295], ["Si", 0.6532, 0.2602, 0.2137], ["Si", 0.4674, 0.4055, 0.1017], ["Si", 0.0844, 0.1719, 0.9306], ["O", 0.9994, 0.7279, 0.4735], ["Mg", 0.4009, 0.5845, 0.5049], ["O", 0.9513, 0.8932, 0.3432], ["O", 0.6602, 0.1901, 0.5209], ["O", 0.6344, 0.3079, 0.3378], ["O", 0.1716, 0.7818, 0.0016], ["O", 0.0144, 0.5644, 0.2444], ["O", 0.0031, 0.9081, 0.8993], ["Si", 0.5088, 0.0444, 0.7998], ["Si", 0.4044, 0.3876, 0.8425], ["O", 0.4337, 0.9711, 0.3302], ["O", 0.0817, 0.315, 0.893], ["Si", 0.8304, 0.4045, 0.0798], ["O", 0.2652, 0.8681, 0.6343], ["O", 0.3475, 0.5033, 0.8102]]}, "structure_after_r2scan": {"lattice_angstrom": [[12.047, 0.217, 0.012], [0.217, 11.915, -0.1], [0.012, -0.1, 11.558]], "sites_fractional": [["O", 0.8012, 0.0829, 0.9752], ["O", 0.6291, 0.9928, 0.863], ["O", 0.3999, 0.4867, 0.4006], ["O", 0.1951, 0.4558, 0.3359], ["O", 0.5256, 0.0056, 0.5173], ["O", 0.5872, 0.1232, 0.6965], ["O", 0.2595, 0.6152, 0.6079], ["Si", 0.9284, 0.6141, 0.4812], ["O", 0.688, 0.1308, 0.2138], ["O", 0.1436, 0.8964, 0.4774], ["O", 0.7138, 0.4149, 0.7076], ["O", 0.5049, 0.7217, 0.4895], ["O", 0.554, 0.3624, 0.549], ["O", 0.3123, 0.5956, 0.2193], ["Si", 0.233, 0.5687, 0.7303], ["O", 0.2117, 0.6606, 0.8351], ["Si", 0.2769, 0.7319, 0.9329], ["Si", 0.2167, 0.971, 0.5677], ["O", 0.8434, 0.6091, 0.3685], ["O", 0.3276, 0.2861, 0.8228], ["O", 0.8245, 0.9659, 0.1919], ["Si", 0.5592, 0.2666, 0.449], ["Si", 0.4218, 0.0561, 0.4361], ["Si", 0.9007, 0.8324, 0.8637], ["Si", 0.5546, 0.6983, 0.6161], ["O", 0.7631, 0.3118, 0.1545], ["Si", 0.3205, 0.48, 0.2935], ["O", 0.087, 0.1878, 0.4522], ["O", 0.3639, 0.6674, 0.0151], ["Si", 0.9196, 0.8665, 0.2163], ["Si", 0.0548, 0.3776, 0.7522], ["Si", 0.051, 0.8277, 0.9987], ["O", 0.9441, 0.9197, 0.5672], ["O", 0.6417, 0.9648, 0.0832], ["O", 0.4755, 0.7431, 0.2063], ["O", 0.183, 0.2059, 0.2515], ["Mg", 0.5076, 0.8373, 0.336], ["O", 0.7952, 0.2407, 0.8194], ["O", 0.7873, 0.613, 0.8166], ["O", 0.7823, 0.4256, 0.9442], ["Si", 0.8641, 0.0179, 0.618], ["O", 0.9221, 0.1366, 0.5933], ["Si", 0.795, 0.6825, 0.702], ["O", 0.1261, 0.4838, 0.7316], ["O", 0.1622, 0.3663, 0.0921], ["Mg", 0.8585, 0.134, 0.1531], ["O", 0.0138, 0.5066, 0.4656], ["O", 0.829, 0.5301, 0.1348], ["O", 0.9241, 0.4075, 0.7698], ["Si", 0.8558, 0.1234, 0.8505], ["Si", 0.2004, 0.2353, 0.1191], ["Si", 0.89, 0.6092, 0.2367], ["Mg", 0.8881, 0.5889, 0.9388], ["O", 0.6466, 0.9168, 0.3149], ["O", 0.9873, 0.1365, 0.8591], ["O", 0.0141, 0.3448, 0.3111], ["O", 0.5497, 0.5606, 0.6369], ["Si", 0.5847, 0.431, 0.6649], ["O", 0.9712, 0.1381, 0.2603], ["O", 0.0758, 0.2744, 0.6641], ["Si", 0.054, 0.1643, 0.583], ["Si", 0.6269, 0.0736, 0.5685], ["O", 0.8788, 0.7381, 0.1938], ["O", 0.5546, 0.3026, 0.1115], ["O", 0.3635, 0.3801, 0.1999], ["O", 0.1278, 0.0594, 0.632], ["Si", 0.6869, 0.9872, 0.2142], ["Si", 0.0176, 0.8561, 0.4677], ["O", 0.2181, 0.1175, 0.8609], ["O", 0.4523, 0.1213, 0.8917], ["O", 0.791, 0.8668, 0.9385], ["O", 0.4486, 0.9659, 0.7377], ["O", 0.4617, 0.7504, 0.707], ["Si", 0.7988, 0.377, 0.8072], ["O", 0.5205, 0.3811, 0.7745], ["Si", 0.3779, 0.8548, 0.7395], ["O", 0.8568, 0.6115, 0.5973], ["Si", 0.06, 0.2141, 0.3177], ["O", 0.5035, 0.5304, 0.1297], ["O", 0.4498, 0.1929, 0.4275], ["Si", 0.7117, 0.9743, 0.9671], ["O", 0.3126, 0.2025, 0.0457], ["O", 0.9589, 0.7341, 0.9518], ["O", 0.8748, 0.7891, 0.7361], ["O", 0.1038, 0.166, 0.0465], ["O", 0.417, 0.4054, 0.9751], ["Si", 0.0642, 0.4654, 0.3401], ["O", 0.3346, 0.8349, 0.8692], ["O", 0.946, 0.3381, 0.0618], ["Si", 0.3313, 0.1794, 0.907], ["O", 0.3076, 0.0491, 0.5124], ["Si", 0.058, 0.3971, 0.0119], ["O", 0.6786, 0.7347, 0.6504], ["O", 0.7413, 0.9994, 0.5709], ["O", 0.8447, 0.0203, 0.7598], ["O", 0.0279, 0.5168, 0.9706], ["O", 0.0128, 0.8856, 0.1193], ["Si", 0.4172, 0.6437, 0.1455], ["Si", 0.6448, 0.2637, 0.2058], ["Si", 0.4597, 0.4055, 0.1062], ["Si", 0.1027, 0.1718, 0.9083], ["O", 0.0044, 0.7231, 0.4805], ["Mg", 0.3845, 0.6059, 0.5064], ["O", 0.9674, 0.8865, 0.3424], ["O", 0.657, 0.1789, 0.4905], ["O", 0.6081, 0.3156, 0.3288], ["O", 0.1765, 0.7892, 0.0115], ["O", 0.0154, 0.5555, 0.2437], ["O", 0.0092, 0.9096, 0.8908], ["Si", 0.5277, 0.0532, 0.7963], ["Si", 0.4023, 0.3957, 0.8384], ["O", 0.4174, 0.9787, 0.326], ["O", 0.0915, 0.3167, 0.8849], ["Si", 0.8256, 0.4028, 0.0771], ["O", 0.2737, 0.8804, 0.6544], ["O", 0.3389, 0.4974, 0.7795]]}, "run_times": ["r²SCAN and HSE06 on the channel in our DFT code, 2 runs (3 to 12 atoms): 22 to 28 s each on 16 vCPUs (AMD EPYC, Intel Xeon).", "melt, quench and vibrations of the glass with PET-MAD, 6 runs (116 atoms): 1,085 to 1,237 s each on 4 vCPUs (Intel Xeon).", "r²SCAN relaxation of the glass in our DFT code, 6 runs (116 atoms): 180 to 485 s each on 16 vCPUs (AMD EPYC, Intel Xeon).", "levels of the glass in our DFT code, once with HSE06 and twice with dielectric-dependent PBE0, 6 runs (116 atoms): 208 to 313 s each on 16 vCPUs (AMD EPYC).", "melt and quench of the film with PET-MAD, 16 runs (140 atoms): 2,086 to 3,187 s each on 4 vCPUs (AMD EPYC).", "relaxation of the sheet on the film with PET-MAD and D3, 16 runs (176 atoms): 417 to 777 s each on 4 vCPUs (AMD EPYC).", "r²SCAN+rVV10 relaxation of the stack in our DFT code, 16 runs (176 atoms): 68 to 147 s each on 16 vCPUs (AMD EPYC, Intel Xeon)."]}